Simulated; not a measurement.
{"formula": "CsKYb2Bi2", "space_group": "P4mm", "property": "effective masses", "method": {"name": "r²SCAN+rVV10 without spin–orbit coupling or phonons, as the bare bands' conductivity masses, averaged over each edge's carriers at 300 K", "program": "The DFT code and BoltzTraP2 26.3.1"}, "notes": ["A carrier's mass is the harmonic mean over directions.", "The distance to the next band is the least at one k-point, among the states within 0.1 eV of the edge.", "Spin–orbit coupling on its heavy atoms can change the masses markedly.", "Values are capped at 50 mₑ. A heavier mass is only rough, and the interpolation's noise can make it far too light.", "The remaining notes are on the crystal's structure and ground state.", "r²SCAN binds trivalent Yb too weakly, by about 0.6 eV for each Yb atom beyond its usual error, and divalent YbCl₂ by 0.4, in our tests against measurement.", "r²SCAN puts ytterbium's filled 4f states too high, so the real gap may be much wider than r²SCAN's.", "With spin–orbit coupling a gap in r²SCAN+rVV10 is usually too narrow, so it needn't be nearer the real one than the gap without."], "caution": "Some of these results are doubtful; see the notes after them.", "values": {"electron_mass_mₑ": 0.57, "electron_masses_by_direction_mₑ": {"in the ab plane": 0.59, "along c": 0.54}, "electron_density_of_states_mass_mₑ": 0.57, "effective_density_of_conduction_states_at_300_K_per_cm3": 1.1e+19, "conduction_bottom_at": "M", "distance_to_the_next_conduction_band_eV": 0.37, "hole_mass_mₑ": "over 50", "hole_masses_by_direction_mₑ": {"in the ab plane": "over 50", "along c": "over 50"}, "hole_density_of_states_mass_mₑ": "over 50", "valence_top_at": "A", "distance_to_the_next_valence_band_eV": 0.0}, "structure": {"cell": {"a": 5.351, "c": 8.733}, "sites": [["Cs", "1a", 0, 0, 0], ["K", "1b", 0.5, 0.5, 0.2741], ["Yb", "2c", 0.5, 0, 0.6326], ["Bi", "1a", 0, 0, 0.4342], ["Bi", "1b", 0.5, 0.5, 0.8343]], "relaxed_in": "r²SCAN+rVV10", "starting_structure": "a calculated one from the Open Quantum Materials Database"}, "ground_state": {"method": "r²SCAN+rVV10", "program": "dft", "energy_above_hull_meV_per_atom": 13, "magnetic_order": "none"}, "notes_on_the_results": {"notes": ["The valence band comes within 0.02 eV of its top at M too.", "Holes, whose edge lies at A: 110 mₑ in the ab plane and 1300 along c, with a harmonic mean of 160. Their band comes within 0.02 eV of that edge at M, where the gap counts as direct. Their density-of-states mass, with all bands and valleys, is 89 mₑ. At the edge's own wavevector, the next band lies 0.01 eV lower. Among the states within 0.1 eV of the edge, that vertical distance falls to zero.", "HSE06 puts the conduction bottom at Γ, so the electrons' masses may differ from these.", "HSE06 puts the valence top at M, so the holes' masses may differ from these.", "Spin–orbit coupling may invert these bands, which would make these masses false.", "The gap of these bands, 0.11 eV, is well under HSE06's, 1.26, so their edges may be other states than the real ones, or have other shapes.", "r²SCAN+rVV10 puts ytterbium's filled 4f states too high, so the holes here may be theirs where a real crystal's aren't.", "The remaining notes are on the crystal's structure and ground state.", "Spin–orbit coupling takes the ground state's density of states at the Fermi level from 0.00 to 5.02 per eV per atom."], "on_the_method": {"known_error": "We have no test on bands as narrow as its holes', whose masses depend strongly on the functional, and whose real carriers often hop as small polarons."}}, "run_times": {"this_property": ["r²SCAN+rVV10 single point with band energies, 3 runs (6 atoms, 96 k-points): from 9 s (bands at 3 k-points) to 13 s (bands at 30 k-points) on 4 vCPUs (AMD EPYC), summing to 31 s.", "r²SCAN+rVV10 single point with band energies, 4 runs (6 atoms, 96 k-points): from 6 s (bands at 95 k-points) to 37 s (bands at 105 k-points) on 16 vCPUs, summing to 67 s.", "BoltzTraP2, band interpolation and Boltzmann transport (6 atoms, 16 bands, 205 irreducible k-points): 10 s on 4 vCPUs (AMD EPYC).", "Together these used 21 vCPU-minutes."]}}